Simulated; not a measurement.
{"formula": "Cs5AsP4S12", "space_group": "P4_2/m", "property": "relaxed structure and formation energy", "method": {"name": "r²SCAN+rVV10", "program": "dft"}, "notes": ["A learned potential took the relaxation's first steps, and DFT finished it. No distortion of lower symmetry was looked for, except any that an order of spins or orbitals brings, so the crystal may be unstable against one.", "The hull is built from a list of measured and predicted phases of these elements, in the same method. Most of those were relaxed by a learned potential and then loosely by DFT, which in a few left the potential's cell as it was.", "A label such as Cs1 counts that element's sites, in the structure's order.", "Our list of phases has no other structure of this formula, so none was compared.", "The gap in r²SCAN+rVV10 is typically 20 to 30% too narrow, by our tests."], "structure": {"cell": {"a": 13.376, "c": 7.29}, "sites": [["Cs", "2a", 0, 0, 0], ["Cs", "4j", 0.3188, 0.3344, 0], ["Cs", "4j", 0.3255, 0.9623, 0], ["As", "2c", 0, 0.5, 0], ["P", "4j", 0.1113, 0.7444, 0], ["P", "4j", 0.2032, 0.6033, 0], ["S", "4j", 0.0324, 0.3105, 0], ["S", "4j", 0.3483, 0.6279, 0], ["S", "8k", 0.1447, 0.8169, 0.233], ["S", "8k", 0.1488, 0.5273, 0.225]], "relaxed_in": "r²SCAN+rVV10", "before_relaxation": {"source": "a measured one from the Crystallography Open Database", "space_group": "P4_2/m", "cell": {"a": 13.588, "c": 7.3}, "sites": [["Cs", "2a", 0, 0, 0], ["Cs", "4j", 0.3081, 0.3344, 0], ["Cs", "4j", 0.324, 0.959, 0], ["As", "2c", 0, 0.5, 0], ["P", "4j", 0.1091, 0.7434, 0], ["P", "4j", 0.1994, 0.6056, 0], ["S", "4j", 0.0312, 0.3115, 0], ["S", "4j", 0.3401, 0.6312, 0], ["S", "8k", 0.141, 0.8146, 0.232], ["S", "8k", 0.1477, 0.5301, 0.2225]]}}, "values": {"formation_energy_eV_per_atom": -0.912, "energy_above_hull_meV_per_atom": 0, "cohesive_energy_eV_per_atom": 3.55, "band_gap_eV": 2.52, "gap_is_direct": false, "least_direct_gap_eV": 2.59, "density_g_per_cm3": 3.18, "volume_Å3_per_atom": 29.64, "magnetic_order": "none", "dimensions_of_bonding": 3, "is_polar": false, "nearest_neighbours_Å": {"P–S": 1.97, "As–S": 2.57, "Cs–S": 3.54}, "neighbours": {"Cs1": "8 S (4 at 3.55 and 4 at 3.68 Å), 2 Cs at 3.64 Å and 2 P at 3.73 Å [2 more S at 4.18 Å]", "Cs2": "10 S at 3.68 to 3.95 Å [1 more S at 4.48 Å]", "Cs3": "10 S at 3.54 to 3.76 Å [1 more S at 4.48 Å]", "As": "6 S (2 at 2.57 and 4 at 2.60 Å) [AsS₆ octahedron, angles 78 to 102°]", "P1": "3 S (2 at 2.01 and 1 at 2.06 Å), 1 P at 2.25 Å and 1 Cs at 3.73 Å", "P2": "3 S (1 at 1.97 and 2 at 2.06 Å) and 1 P at 2.25 Å", "S1": "1 P at 2.06 Å, 1 As at 2.57 Å (P–S–As 101°) and 3 Cs (2 at 3.65 and 1 at 3.84 Å)", "S2": "1 P at 1.97 Å and 3 Cs (2 at 3.72 and 1 at 3.95 Å)", "S3": "1 P at 2.01 Å and 5 Cs at 3.54 to 3.68 Å", "S4": "1 P at 2.06 Å, 1 As at 2.60 Å (P–S–As 81°) and 4 Cs at 3.68 to 3.81 Å"}, "lowest_mixture_of_other_formulas": [{"formula": "Cs3AsP3S9", "space_group": "P2_1/c", "share_of_atoms": 0.727, "formation_energy_eV_per_atom": -0.808, "structure_is_by_analogy": true}, {"formula": "Cs4P2S6", "space_group": "P2_1/c", "share_of_atoms": 0.273, "formation_energy_eV_per_atom": -1.159, "structure_is_by_analogy": true}], "energy_above_that_mixture_meV_per_atom": -8}, "measured": ["Measured at an unlisted temperature: a = 13.588 Å and c = 7.300 Å (Morris and Kanatzidis, Inorganic Chemistry, 2010; COD 4316680). The relaxed volume is 3.2% smaller. In the measured cell, the relaxed fractional coordinates put every atom within 0.15 Å of its measured place.", "Measured: volume 30.63 Å³/atom (293 K, diffraction)."], "notes_on_the_results": {"notes": ["Through its 6 S, As shares edges with 2 P, and corners with 2 P. Through its 3 S, P1 shares a corner with 1 As. Through its 3 S, P2 shares an edge with 1 As. That count leaves out Cs.", "The formation energy is relative to bcc Cs, grey As, black P (measured enthalpies usually start from red P or else from white P, which lies higher) and orthorhombic S₈.", "The relaxed crystal is itself among the listed phases, and the Materials Project or the COD lists a sample in its space group.", "No moments survive from a start with parallel spins.", "The band gap is indirect, from a point near k = (0, 0, 0.27) to M. The least direct gap lies at Γ. Here k is in the reciprocal axes of the conventional cell."], "on_the_method": {"known_error": "On compounds with a large volume per atom in our tests, it missed measured formation enthalpies by 0.06 eV per atom and volumes by 1.7% on average. Its competing phases and elements may have used any of our builds. Put on one zero, their energies agreed within 0.13 meV per atom in nine of ten, but about one magnetic run in fifty ended in another state."}}, "run_times": {"relaxation_and_ground_state": ["The learned potential PET-MAD, first guess at the structure, which DFT may not use (44 atoms): 15 s on 4 vCPUs (Intel Xeon).", "r²SCAN+rVV10 single point, 2 runs (44 atoms): 16 s (45 k-points) and 22 s (8 k-points, spin-polarised) on 16 vCPUs (AMD EPYC).", "r²SCAN+rVV10 relaxation (44 atoms, 8 k-points, 6 steps): 25 s on 16 vCPUs (AMD EPYC).", "r²SCAN+rVV10 single point with band energies, 3 runs (44 atoms, 8 k-points): from 17 s (bands at 9 k-points) to 54 s (bands at 46 k-points) on 16 vCPUs (AMD EPYC), summing to 95 s.", "Together these used 43 vCPU-minutes."]}}